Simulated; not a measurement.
{"formula": "Ta5N6", "space_group": "P6_3/mcm", "property": "orbital make-up of the electronic states", "method": {"name": "r²SCAN, with Löwdin's projections of the states", "program": "our DFT code", "known_error": "In our tests on 61 crystals, our DFT code and VASP agreed within 0.05 eV on a centre and 1 point on a share nine times in ten, but another choice of orbitals often changes a share by 10 to 60% of itself, and typically moves a centre by 0.1 eV, or by 0.3 for an early metal's d and 0.7 for a metal's p."}, "notes": ["Our DFT code projects the states on free atoms' orbitals, made orthogonal by Löwdin's method, and our own script averages over energy, so counts and shares are approximate.", "A shell's centre is the mean energy of the middle 80% of its filled states, over all its element's atoms, and its marks are the means around their 10% and 90% points. Its count includes its share of the bonds, so a formally empty shell has one too.", "What a shell has below the lowest energy that is counted, as in the 2s bands of N, O and F, is left out, so its count can be short.", "Energies are from the Fermi level, and states are counted down to −12 eV. A shell may have gaps between its marks, so its centre is a mean and needn't be a level. Weight in a distant band can pull a mark far out, and the centre too.", "Densities of states are of both spins, and are converged to about 5%, except beside narrow peaks and in dips. Those at the Fermi level are averaged over about 0.1 eV, so beside a steep edge they take in its tail.", "The rest of the states lies in shells that aren't named, such as most elements' outer s, or in no orbital, as between the atoms. Most metals' empty p shells aren't projected on, so their neighbours' counts and shares take in part of that weight.", "These states are calculated without spin–orbit coupling, which would split Ta 5d."], "values": {"filled_shells": {"Ta 5d": {"electrons_per_atom": 3.2, "centre_eV": -5.09, "lower_mark_eV": -8.2, "upper_mark_eV": -1.2}, "N 2p": {"electrons_per_atom": 4.1, "centre_eV": -6.07, "lower_mark_eV": -8.3, "upper_mark_eV": -3.7}}, "states_at_the_fermi_level_per_eV_per_atom": 0.35, "mean_states_per_eV_per_atom_in_ranges_from_the_fermi_level": {"−1.5 to 0 eV": 0.14, "−0.3 to 0 eV": 0.23, "0 to 0.3 eV": 0.4, "0 to 1.5 eV": 0.36}, "shares_at_the_fermi_level_percent": {"Ta 5d": 76, "N 2p": 20, "the rest": 4}, "states_at_the_fermi_level_per_eV_per_atom_of_its_element": {"Ta 5d": 0.59, "N 2p": 0.13}}, "structure": {"cell": {"a": 5.185, "c": 10.421}, "sites": [["Ta", "4d", "1/3", "2/3", 0], ["Ta", "6g", 0.3241, 0, 0.25], ["N", "12k", 0.3415, 0, 0.6214]], "relaxed_in": "r²SCAN", "starting_structure": "a measured one from the Crystallography Open Database"}, "ground_state": {"method": "r²SCAN", "program": "our DFT code", "energy_above_hull_meV_per_atom": 18, "magnetic_order": "none"}, "notes_on_the_results": {"notes": ["Within 1.5 eV of the Fermi level the density of states, per eV and atom and averaged over about 0.1 eV, is highest (0.40) at +0.10 eV. Within 1.5 eV of the Fermi level it is lowest (0.043) at −0.70 eV."]}, "run_times": {"this_property": ["Our DFT code, r²SCAN single point with density of states (22 atoms, 256 k-points, 1,575-point k-mesh for the density of states): 33 s on 16 vCPUs (AMD EPYC)."]}}